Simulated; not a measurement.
{"formula": "Ba2(C3O3N3)(OCN)", "space_group": "P-1", "property": "Bader charges", "method": {"name": "r²SCAN, with Bader's analysis of the density", "program": "our DFT code", "known_error": "In our tests on over 100 crystals, our DFT code's and VASP's mean charges of an element differed by 0.01 e in the median, and by about 0.3 e at most, in perchlorates, where our DFT code's match a calculation with all the electrons."}, "notes": ["Sites are numbered by element in the order of the structure's list, and are given only where an element's atoms differ by 0.05 e or more.", "A Bader charge is not an oxidation state: in a salt it's usually smaller, and in an alloy it also counts how the atoms share the space.", "Our own script averages the atoms' charges, and gives any maximum of the density on a bond between two like atoms of a non-metal or metalloid to those atoms.", "The remaining notes are on the crystal's structure and ground state.", "A real form can lie above another if it is made at high pressure or temperature. DFT can also misrank two forms, as r²SCAN puts rutile above anatase, and hcp Co above bcc.", "The gap in r²SCAN is typically 20 to 30% too narrow, by our tests."], "values": {"mean_charges_e": {"Ba": 1.68, "C": 1.86, "O": -1.33, "N": -1.38}, "charges_of_unlike_sites_e": {"C1": 1.97, "C2": 1.82, "C3": 1.83, "C4": 1.84, "N1": -1.34, "N2": -1.5, "N3": -1.31, "N4": -1.35}, "mean_basin_volumes_Å3": {"Ba": 24.8, "C": 4.7, "O": 15.5, "N": 15.5}}, "structure": {"cell": {"a": 6.937, "b": 7.123, "c": 9.141, "alpha": 83.25, "beta": 76.47, "gamma": 61.22}, "sites": [["Ba", "2i", 0.1203, 0.1906, 0.1268], ["Ba", "2i", 0.2399, 0.2156, 0.6227], ["C", "2i", 0.2063, 0.756, 0.5086], ["C", "2i", 0.2271, 0.6935, 0.1537], ["C", "2i", 0.4019, 0.4278, 0.8505], ["C", "2i", 0.4416, 0.3498, 0.2349], ["O", "2i", 0.0345, 0.8471, 0.1361], ["O", "2i", 0.1012, 0.6571, 0.5556], ["O", "2i", 0.2299, 0.3941, 0.8734], ["O", "2i", 0.4526, 0.17, 0.285], ["N", "2i", 0.2366, 0.5074, 0.2138], ["N", "2i", 0.3023, 0.8568, 0.4616], ["N", "2i", 0.3743, 0.6213, 0.7944], ["N", "2i", 0.4055, 0.7314, 0.1167]], "relaxed_in": "r²SCAN", "starting_structure": "a measured one from the Crystallography Open Database"}, "ground_state": {"method": "r²SCAN", "program": "our DFT code", "energy_above_hull_meV_per_atom": 28, "magnetic_order": "none"}, "notes_on_the_results": {"notes": ["The remaining notes are on the crystal's structure and ground state.", "The crystal lies 28 meV per atom above another structure of this formula, one from the Materials Project in space group R-3c."]}, "run_times": {"this_property": ["Our DFT code, r²SCAN single point with Bader charges (28 atoms, 120 k-points): 26 s on 16 vCPUs (AMD EPYC)."]}}